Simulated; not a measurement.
{"material": "amorphous ZrO₂ on monolayer WSe₂", "family": "amorphous insulators on monolayer channels", "design": {"channel": "WSe2", "host": "Zr", "guest": null, "share": 0.2, "nitrogen": 0}, "what": "one periodic stack of amorphous ZrO₂ and monolayer WSe₂, with two interfaces", "formula": "W12Zr39H8O82Se24", "method": "A stack is periodic, with one perfect trigonal prismatic sheet of 12 formula units between the two faces of a film of the insulator. The film was melted and quenched alone by the learned potential PET-MAD, with every mass set to 25 u, and four hydrogens on each face, which extra anions balance (two H₂O in an oxide). Restraints kept it within 21 Å, the anions apart, and each hydrogen on an anion near its face. That potential, with D3's dispersion, laid the sheet on the film and set the stack's height. Then r²SCAN+rVV10 relaxed its atoms for up to about eight steps at Γ, and r²SCAN at one other k-point lined up the sheet and the film's middle by the potentials at their atoms. The insulator's edges are medians over 6 cells of the glass alone, which PET-MAD quenched and r²SCAN relaxed. They are from PBE0 with 1/ε∞ of exact exchange, in one snapshot of PET-MAD's zero-point and 300 K vibrations. The sheet is cut from the 2H crystal, as r²SCAN+rVV10 relaxes that. Its edges are the free sheet's in HSE06, each moved as spin–orbit coupling moves r²SCAN's. The code is our DFT code, but for the crystal, the spin–orbit shifts and the glass's ε∞, which are VASP's.", "check_against_measurements": {"summary": "This method failed its check, against 20 barriers for holes by photoemission on MoS₂ and WS₂ of one or more layers. A change of insulator was 1.31 eV off (root mean square), where 0.5 was allowed and predicting no change gives 1.28. The values were 1.0 eV off, and the worst, one each of TiO₂ and ZnO, 2.5 eV. Three changes of channel on silica were 0.95 eV off, against 0.57. Six conduction edges by internal photoemission were from 0.4 eV too low to 1.4 eV too high. These figures are from before hydrogen was tethered to the anions in the melt. The channel's gap, which the barrier for electrons subtracts, is unchecked, as are the density, the permittivity and the bonds.", "properties": {}}, "caveats": ["The barriers rest on the dipoles of the film's faces, which the potential and the assumed amount of hydrogen set, and the standard errors leave that out. The potential feels no long-range field, and nothing keeps a film unpolarised. So a stack's barriers are for the film's middle, between faces whose own can differ by 2 eV. An insulator that is grown on a sheet may meet it quite differently, and its screening of the sheet's gap isn't included.", "A stack has a gap if r²SCAN gives it over 0.3 eV at its one k-point. The others are averaged in, and the mean is unsound if they are the majority.", "By our own rule, a cell is partly crystallised if its cations' strongest Bragg peak is over half a perfect crystal's. Glassy ones have 0.15 to 0.4 of it, and some lie between.", "The hybrid's gaps of these glasses can miss those of real films by about 2 eV either way. Silica's is 9.9 eV against a measured 8.9 (Afanas'ev and Stesmans, 2000).", "The quick quench leaves defects in some films, such as molecules of water, or silicon with under four anions."], "this_stack": {"electron_barrier_ev": 0.87, "hole_barrier_ev": 2.815, "r2scan_gap_at_one_k_point_ev": 2.287}, "mean_of_all_stacks": {"electron_barrier_ev": 1.111, "hole_barrier_ev": 2.574, "percent_with_a_gap": 100.0}, "partly_crystallised": false, "strongest_bragg_peak_of_the_cations": 0.321, "closest_pair_across_without_hydrogen": {"atoms": "Se–O", "angstrom": 3.4}, "hydrogens_on_no_anion": 0, "quench_ps": 13.8, "structure_from_learned_potential": {"lattice_angstrom": [[11.424, 0.0, 0.0], [-5.712, 9.894, 0.0], [0.0, 0.0, 24.312]], "sites_fractional": [["W", 0.1733, 0.6884, 0.0548], ["Se", 0.8396, 0.3538, 0.9868], ["Se", 0.8406, 0.355, 0.1228], ["W", 0.3404, 0.0213, 0.0552], ["Se", 0.0068, 0.6882, 0.9865], ["Se", 0.007, 0.6879, 0.1235], ["W", 0.1723, 0.1864, 0.055], ["Se", 0.8402, 0.8541, 0.9867], ["Se", 0.8402, 0.8538, 0.124], ["W", 0.3408, 0.5223, 0.0545], ["Se", 0.0062, 0.1863, 0.9865], ["Se", 0.0066, 0.1877, 0.1236], ["W", 0.5075, 0.8542, 0.0552], ["Se", 0.1732, 0.5211, 0.9863], ["Se", 0.1727, 0.521, 0.1222], ["W", 0.5073, 0.3544, 0.0552], ["Se", 0.1741, 0.0208, 0.9863], ["Se", 0.1738, 0.0211, 0.1236], ["W", 0.6737, 0.6878, 0.0552], ["Se", 0.3401, 0.3541, 0.9874], ["Se", 0.3394, 0.355, 0.1225], ["W", 0.84, 0.0202, 0.0554], ["Se", 0.5078, 0.6882, 0.9863], ["Se", 0.5066, 0.6874, 0.1234], ["W", 0.6731, 0.1871, 0.0553], ["Se", 0.341, 0.8549, 0.9868], ["Se", 0.3401, 0.8539, 0.1233], ["W", 0.8403, 0.5219, 0.055], ["Se", 0.507, 0.1876, 0.9868], ["Se", 0.507, 0.188, 0.1236], ["W", 0.0068, 0.8545, 0.0552], ["Se", 0.6732, 0.5208, 0.9868], ["Se", 0.6735, 0.521, 0.1237], ["W", 0.0064, 0.3534, 0.0547], ["Se", 0.6738, 0.0208, 0.9869], ["Se", 0.6734, 0.021, 0.1238], ["Zr", 0.2915, 0.3591, 0.6932], ["Zr", 0.6643, 0.5648, 0.6345], ["Zr", 0.3684, 0.2601, 0.4278], ["O", 0.8291, 0.189, 0.5586], ["Zr", 0.9019, 0.4947, 0.6314], ["Zr", 0.9995, 0.9402, 0.3509], ["O", 0.2251, 0.9004, 0.5224], ["O", 0.5657, 0.5675, 0.3225], ["O", 0.5808, 0.6955, 0.5783], ["O", 0.271, 0.5041, 0.3505], ["O", 0.2182, 0.1566, 0.4959], ["O", 0.3293, 0.2013, 0.5916], ["O", 0.0407, 0.1253, 0.3464], ["O", 0.0216, 0.7017, 0.6002], ["O", 0.5824, 0.9174, 0.593], ["O", 0.7864, 0.8884, 0.3735], ["Zr", 0.6601, 0.8508, 0.6512], ["O", 0.3074, 0.8204, 0.3967], ["O", 0.6077, 0.6621, 0.6916], ["Zr", 0.6813, 0.6863, 0.3824], ["O", 0.0471, 0.5655, 0.3441], ["O", 0.0428, 0.6949, 0.4546], ["O", 0.4539, 0.4252, 0.7585], ["Zr", 0.4021, 0.9313, 0.3326], ["Zr", 0.3832, 0.4402, 0.2993], ["O", 0.7614, 0.6181, 0.7937], ["O", 0.8037, 0.7905, 0.6159], ["O", 0.0508, 0.956, 0.4303], ["Zr", 0.5939, 0.6146, 0.7713], ["O", 0.015, 0.5129, 0.7992], ["O", 0.6837, 0.3806, 0.6299], ["O", 0.9599, 0.3562, 0.6479], ["O", 0.4659, 0.8122, 0.6865], ["O", 0.3207, 0.2745, 0.3491], ["Zr", 0.053, 0.2946, 0.3717], ["O", 0.71, 0.898, 0.7377], ["Zr", 0.2965, 0.5587, 0.437], ["O", 0.5838, 0.2255, 0.5191], ["Zr", 0.9975, 0.2141, 0.6125], ["Zr", 0.485, 0.233, 0.6491], ["O", 0.3683, 0.0844, 0.4467], ["Zr", 0.6653, 0.234, 0.3837], ["Zr", 0.9056, 0.0554, 0.7325], ["Zr", 0.01, 0.8801, 0.6176], ["O", 0.4815, 0.1502, 0.3352], ["Zr", 0.5141, 0.8548, 0.7685], ["O", 0.7168, 0.619, 0.4549], ["O", 0.2065, 0.962, 0.3505], ["O", 0.6038, 0.036, 0.7968], ["O", 0.5288, 0.9089, 0.4929], ["O", 0.5177, 0.71, 0.8116], ["Zr", 0.2018, 0.8927, 0.434], ["O", 0.0723, 0.2717, 0.5307], ["O", 0.5717, 0.3431, 0.4153], ["Zr", 0.1858, 0.5802, 0.284], ["O", 0.5384, 0.7262, 0.4201], ["O", 0.0664, 0.786, 0.7693], ["O", 0.5426, 0.196, 0.7221], ["Zr", 0.9206, 0.3037, 0.4863], ["O", 0.4737, 0.4134, 0.6469], ["O", 0.0839, 0.44, 0.4383], ["O", 0.3141, 0.5219, 0.2387], ["O", 0.7689, 0.4169, 0.3388], ["O", 0.3442, 0.2753, 0.8561], ["O", 0.9939, 0.95, 0.693], ["O", 0.8787, 0.717, 0.3591], ["Zr", 0.3639, 0.1009, 0.5342], ["O", 0.2783, 0.7179, 0.5949], ["Zr", 0.8883, 0.3768, 0.2852], ["O", 0.305, 0.7941, 0.7607], ["O", 0.9526, 0.1618, 0.4431], ["O", 0.7385, 0.2298, 0.2445], ["O", 0.8382, 0.6147, 0.6786], ["O", 0.8591, 0.2618, 0.3617], ["O", 0.8144, 0.4077, 0.4492], ["O", 0.3062, 0.1888, 0.7113], ["Zr", 0.431, 0.2408, 0.7931], ["O", 0.2702, 0.3695, 0.441], ["Zr", 0.1121, 0.6765, 0.5321], ["O", 0.9684, 0.4785, 0.5482], ["O", 0.7314, 0.5603, 0.5557], ["O", 0.7173, 0.1446, 0.4581], ["Zr", 0.3141, 0.1329, 0.291], ["O", 0.4582, 0.359, 0.5033], ["Zr", 0.6311, 0.0793, 0.5433], ["O", 0.0254, 0.5325, 0.2379], ["Zr", 0.2827, 0.3443, 0.5405], ["O", 0.0732, 0.595, 0.69], ["O", 0.783, 0.921, 0.4915], ["O", 0.335, 0.7703, 0.2845], ["Zr", 0.7568, 0.7464, 0.5269], ["O", 0.101, 0.0029, 0.2678], ["O", 0.0705, 0.2299, 0.6966], ["O", 0.2721, 0.6852, 0.4899], ["Zr", 0.0071, 0.0513, 0.4964], ["O", 0.3744, 0.0102, 0.2504], ["O", 0.0471, 0.0519, 0.7898], ["Zr", 0.4352, 0.742, 0.5466], ["O", 0.9555, 0.8512, 0.53], ["Zr", 0.915, 0.5717, 0.3913], ["O", 0.3047, 0.0439, 0.798], ["O", 0.838, 0.4059, 0.7269], ["O", 0.8298, 0.0472, 0.6533], ["O", 0.2015, 0.9063, 0.6674], ["O", 0.5933, 0.0125, 0.3663], ["O", 0.4772, 0.0816, 0.5986], ["Zr", 0.9095, 0.6056, 0.7567], ["O", 0.2186, 0.3639, 0.6162], ["Zr", 0.2531, 0.7626, 0.6744], ["O", 0.0556, 0.354, 0.2923], ["Zr", 0.1601, 0.977, 0.743], ["O", 0.3675, 0.2967, 0.2467], ["O", 0.3681, 0.5447, 0.5168], ["Zr", 0.6683, 0.9438, 0.4275], ["O", 0.8837, 0.2117, 0.7652], ["Zr", 0.6987, 0.2286, 0.7706], ["Zr", 0.6577, 0.4185, 0.4927], ["O", 0.2318, 0.4762, 0.7308], ["O", 0.6191, 0.2973, 0.8224], ["Zr", 0.0301, 0.3966, 0.7286], ["O", 0.0344, 0.0603, 0.5844], ["H", 0.3216, 0.9375, 0.2252], ["H", 0.2828, 0.47, 0.2051], ["H", 0.6438, 0.1817, 0.2362], ["H", 0.066, 0.0474, 0.2449], ["H", 0.0965, 0.5694, 0.8195], ["H", 0.09, 0.1036, 0.8223], ["H", 0.345, 0.3079, 0.8925], ["H", 0.2409, 0.8052, 0.7832]]}, "structure_after_r2scan": {"lattice_angstrom": [[11.424, 0.0, 0.0], [-5.712, 9.894, 0.0], [0.0, 0.0, 24.312]], "sites_fractional": [["W", 0.1526, 0.7251, 0.0369], ["Se", 0.8195, 0.3916, 0.9679], ["Se", 0.8195, 0.3918, 0.1056], ["W", 0.3195, 0.0589, 0.037], ["Se", 0.9863, 0.7252, 0.968], ["Se", 0.986, 0.7248, 0.1056], ["W", 0.1524, 0.2247, 0.0369], ["Se", 0.8196, 0.8917, 0.9681], ["Se", 0.8195, 0.8917, 0.1054], ["W", 0.3199, 0.5595, 0.0369], ["Se", 0.9862, 0.2251, 0.968], ["Se", 0.9858, 0.2252, 0.1057], ["W", 0.4865, 0.8919, 0.0368], ["Se", 0.1529, 0.5587, 0.9681], ["Se", 0.1528, 0.5586, 0.1056], ["W", 0.4865, 0.3916, 0.037], ["Se", 0.1529, 0.0586, 0.968], ["Se", 0.1527, 0.0584, 0.1058], ["W", 0.6525, 0.7249, 0.0368], ["Se", 0.3196, 0.3924, 0.9686], ["Se", 0.3194, 0.392, 0.1054], ["W", 0.8194, 0.0586, 0.0368], ["Se", 0.4863, 0.7255, 0.968], ["Se", 0.4865, 0.7255, 0.1057], ["W", 0.6527, 0.2252, 0.0367], ["Se", 0.3196, 0.8922, 0.9682], ["Se", 0.3196, 0.8918, 0.1055], ["W", 0.8196, 0.5583, 0.0367], ["Se", 0.4857, 0.225, 0.968], ["Se", 0.4865, 0.2252, 0.1058], ["W", 0.9865, 0.8917, 0.0368], ["Se", 0.6525, 0.5581, 0.9679], ["Se", 0.6532, 0.5585, 0.1055], ["W", 0.9861, 0.3918, 0.0369], ["Se", 0.6529, 0.0586, 0.9679], ["Se", 0.6529, 0.0588, 0.1055], ["Zr", 0.2979, 0.349, 0.6997], ["Zr", 0.6711, 0.5544, 0.6404], ["Zr", 0.375, 0.2489, 0.4319], ["O", 0.8367, 0.1777, 0.5648], ["Zr", 0.9081, 0.4833, 0.6366], ["Zr", 0.0047, 0.9299, 0.3553], ["O", 0.2326, 0.8901, 0.528], ["O", 0.5703, 0.5561, 0.3281], ["O", 0.5874, 0.6822, 0.5849], ["O", 0.2756, 0.4923, 0.3553], ["O", 0.2238, 0.1444, 0.501], ["O", 0.3383, 0.1923, 0.5969], ["O", 0.0446, 0.1143, 0.3508], ["O", 0.0272, 0.6897, 0.6056], ["O", 0.5903, 0.9054, 0.5989], ["O", 0.7892, 0.8759, 0.3788], ["Zr", 0.6682, 0.841, 0.658], ["O", 0.3115, 0.8129, 0.4028], ["O", 0.6157, 0.652, 0.6976], ["Zr", 0.6866, 0.6739, 0.3878], ["O", 0.0514, 0.5527, 0.3495], ["O", 0.0496, 0.6839, 0.4604], ["O", 0.4631, 0.4179, 0.7662], ["Zr", 0.4061, 0.9229, 0.3381], ["Zr", 0.3882, 0.4316, 0.303], ["O", 0.7709, 0.6071, 0.7999], ["O", 0.811, 0.7805, 0.6216], ["O", 0.0536, 0.9449, 0.4352], ["Zr", 0.6052, 0.6075, 0.7777], ["O", 0.019, 0.4985, 0.8057], ["O", 0.6907, 0.3696, 0.6353], ["O", 0.9681, 0.3465, 0.6536], ["O", 0.4744, 0.8042, 0.6937], ["O", 0.3264, 0.2656, 0.3533], ["Zr", 0.0561, 0.2838, 0.3755], ["O", 0.7172, 0.8866, 0.7449], ["Zr", 0.3044, 0.5477, 0.442], ["O", 0.5923, 0.214, 0.5241], ["Zr", 0.0035, 0.2022, 0.6187], ["Zr", 0.4919, 0.2217, 0.6548], ["O", 0.3752, 0.0739, 0.4522], ["Zr", 0.671, 0.2228, 0.3895], ["Zr", 0.9135, 0.0455, 0.7403], ["Zr", 0.0171, 0.8686, 0.6235], ["O", 0.4857, 0.1412, 0.3413], ["Zr", 0.5205, 0.8453, 0.7759], ["O", 0.7196, 0.6073, 0.4612], ["O", 0.2129, 0.9558, 0.3567], ["O", 0.6109, 0.0279, 0.803], ["O", 0.5353, 0.8961, 0.4989], ["O", 0.5259, 0.7, 0.8181], ["Zr", 0.2057, 0.8838, 0.4398], ["O", 0.0792, 0.2604, 0.5369], ["O", 0.5782, 0.3335, 0.4209], ["Zr", 0.1901, 0.5701, 0.2877], ["O", 0.5411, 0.7123, 0.4254], ["O", 0.0735, 0.7751, 0.7762], ["O", 0.5518, 0.1887, 0.7285], ["Zr", 0.9289, 0.2928, 0.4922], ["O", 0.4818, 0.4024, 0.6547], ["O", 0.0903, 0.4282, 0.4433], ["O", 0.3195, 0.5153, 0.2423], ["O", 0.7739, 0.4056, 0.3445], ["O", 0.2918, 0.2406, 0.8452], ["O", 0.9999, 0.9377, 0.6989], ["O", 0.8845, 0.7056, 0.3657], ["Zr", 0.3729, 0.0921, 0.5391], ["O", 0.2854, 0.7055, 0.6017], ["Zr", 0.8933, 0.3696, 0.2889], ["O", 0.311, 0.7805, 0.7677], ["O", 0.963, 0.1535, 0.4486], ["O", 0.7496, 0.2304, 0.2443], ["O", 0.8448, 0.6037, 0.6845], ["O", 0.8623, 0.2493, 0.3659], ["O", 0.8196, 0.3952, 0.4546], ["O", 0.3143, 0.1777, 0.7166], ["Zr", 0.433, 0.2275, 0.7966], ["O", 0.2812, 0.3607, 0.4465], ["Zr", 0.1202, 0.6664, 0.5374], ["O", 0.9764, 0.4678, 0.5533], ["O", 0.7391, 0.5496, 0.5616], ["O", 0.7254, 0.1315, 0.4642], ["Zr", 0.3202, 0.1253, 0.2945], ["O", 0.4637, 0.3433, 0.5091], ["Zr", 0.6389, 0.0672, 0.5489], ["O", 0.0305, 0.526, 0.2427], ["Zr", 0.289, 0.3326, 0.546], ["O", 0.0778, 0.5841, 0.6965], ["O", 0.7891, 0.9096, 0.4968], ["O", 0.3371, 0.7609, 0.2908], ["Zr", 0.764, 0.736, 0.5329], ["O", 0.109, 0.9918, 0.2725], ["O", 0.077, 0.2202, 0.7035], ["O", 0.2801, 0.6733, 0.4958], ["Zr", 0.0137, 0.0404, 0.5019], ["O", 0.3825, 0.0021, 0.2558], ["O", 0.0572, 0.0449, 0.7958], ["Zr", 0.4415, 0.7291, 0.553], ["O", 0.9626, 0.8398, 0.5356], ["Zr", 0.921, 0.5594, 0.3971], ["O", 0.3137, 0.0316, 0.8032], ["O", 0.8437, 0.3941, 0.7327], ["O", 0.8374, 0.0364, 0.6605], ["O", 0.208, 0.8934, 0.6741], ["O", 0.5971, 0.0025, 0.3729], ["O", 0.4844, 0.071, 0.6038], ["Zr", 0.9176, 0.5944, 0.7625], ["O", 0.2262, 0.3515, 0.6224], ["Zr", 0.2604, 0.7502, 0.6812], ["O", 0.06, 0.345, 0.2965], ["Zr", 0.1648, 0.9648, 0.7495], ["O", 0.3701, 0.2878, 0.2505], ["O", 0.3745, 0.5322, 0.5232], ["Zr", 0.6711, 0.9302, 0.4328], ["O", 0.8894, 0.2012, 0.7714], ["Zr", 0.7055, 0.2213, 0.7788], ["Zr", 0.6639, 0.4073, 0.4986], ["O", 0.2391, 0.4681, 0.7355], ["O", 0.6178, 0.2855, 0.8294], ["Zr", 0.0359, 0.3849, 0.7346], ["O", 0.0401, 0.0486, 0.5904], ["H", 0.3318, 0.9308, 0.2296], ["H", 0.2945, 0.4682, 0.2074], ["H", 0.6574, 0.1716, 0.2335], ["H", 0.0725, 0.0292, 0.2466], ["H", 0.0947, 0.5502, 0.8297], ["H", 0.1201, 0.112, 0.8225], ["H", 0.3021, 0.3276, 0.8539], ["H", 0.2445, 0.7876, 0.7902]]}, "definitions": "The barrier for holes is the channel's valence edge less the insulator's, and that for electrons is the insulator's conduction edge less the channel's. By our own rule, the glass's valence edge passes over one filled level for every 20 anions, which in oxides usually puts it 0.2 to 0.7 eV under the highest, and with nitrogen can put it further. Its conduction edge passes over up to as many empty levels that are spread over fewer than ten atoms.", "run_times": ["r²SCAN and HSE06 on the channel in our DFT code, 2 runs (3 to 12 atoms): 24 to 45 s each on 16 vCPUs (AMD EPYC, Intel Xeon).", "melt, quench and vibrations of the glass with PET-MAD, 6 runs (99 atoms): 888 to 1,535 s each on 4 vCPUs (AMD EPYC, Intel Xeon).", "r²SCAN relaxation of the glass in our DFT code, 6 runs (99 atoms): 70 to 394 s each on 16 vCPUs (AMD EPYC, Intel Xeon).", "levels of the glass in our DFT code, once with HSE06 and twice with dielectric-dependent PBE0, 6 runs (99 atoms): 195 to 486 s each on 16 vCPUs (AMD EPYC, Intel Xeon).", "melt and quench of the film with PET-MAD, 16 runs (129 atoms): 1,413 to 2,103 s each on 4 vCPUs (AMD EPYC).", "relaxation of the sheet on the film with PET-MAD and D3, 16 runs (165 atoms): 220 to 717 s each on 4 vCPUs (AMD EPYC, Intel Xeon).", "r²SCAN+rVV10 relaxation of the stack in our DFT code, 16 runs (165 atoms): 67 to 213 s each on 16 vCPUs (AMD EPYC, Intel Xeon)."]}